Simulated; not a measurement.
{"formula": "BaLaAlTe4", "space_group": "P2_1/m", "property": "band gap under pressure", "method": {"name": "r²SCAN+rVV10, from cells of slightly less and more volume with the shape and atoms relaxed, at 0 K", "program": "dft", "known_error": "In our tests of r²SCAN on nine mostly stiff crystals without moments, the gap's dE/d ln V was on average 1.0 eV from the measured one and its dE/dP 7 meV per GPa, though a soft crystal's error per GPa can be many times that."}, "notes": ["The slopes leave out spin–orbit coupling, which can change them.", "The remaining notes are on the crystal's structure and ground state.", "Without spin–orbit coupling, a narrow gap in r²SCAN+rVV10 of a compound of Sb, Te, Hg or Tl can be too wide as well as too narrow.", "With spin–orbit coupling a gap in r²SCAN+rVV10 is usually too narrow, so it needn't be nearer the real one than the gap without."], "caution": "Some of these results are doubtful; see the notes after them.", "values": {"gap_slope_with_pressure_meV_per_GPa": -118, "gap_slope_with_log_volume_eV": 3.72, "least_direct_gap_slope_with_log_volume_eV": 3.32, "hydrostatic_bulk_modulus_GPa": 31.5}, "structure": {"cell": {"a": 7.41, "b": 7.55, "c": 9.307, "beta": 107.71}, "sites": [["Ba", "2e", 0.2405, 0.25, 0.0587], ["La", "2e", 0.2339, 0.25, 0.558], ["Al", "2e", 0.7724, 0.25, 0.684], ["Te", "2e", 0.5703, 0.25, 0.4046], ["Te", "2e", 0.5831, 0.25, 0.8756], ["Te", "4f", 0.0126, 0.5108, 0.7342]], "relaxed_in": "r²SCAN+rVV10", "starting_structure": "a calculated one from the Alexandria database"}, "ground_state": {"method": "r²SCAN+rVV10", "program": "dft", "energy_above_hull_meV_per_atom": 40, "band_gap_eV": 0.98, "band_gap_with_spin_orbit_eV": 0.85, "magnetic_order": "none"}, "notes_on_the_results": {"notes": ["With 2% less and more volume (steps of 0.02 in ln V), and the shape and atoms relaxed, the pressure changes by +0.66 and −0.60 GPa, which is a bulk modulus of 31.5 GPa. Each 1% of volume changes a by 0.32%, b by 0.40% and c by 0.24%, and the angles too.", "The r²SCAN+rVV10 gap changes by −78 meV when squeezed and by +71 meV when stretched, so dE/d ln V is 3.72 eV and dE/dP is −117.9 meV per GPa.", "The least direct gap changes by −73 meV when squeezed and by +60 meV when stretched, so its dE/d ln V is 3.32 eV and its dE/dP is −105.4 meV per GPa.", "Its elastic constants didn't settle whether the structure is mechanically stable, and these results are for it with its symmetry kept."]}, "run_times": {"this_property": ["r²SCAN+rVV10 relaxation in a fixed cell, 9 runs (14 atoms, 80 k-points): from 19 s (3 steps) to 35 s (5 steps) on 16 vCPUs (AMD EPYC), summing to 3.9 min.", "r²SCAN+rVV10 single point with band energies, 3 runs (14 atoms): from 12 s (60 k-points, bands at 34 k-points) to 15 s (3×3×3 k-mesh, bands at 43 k-points) on 16 vCPUs (AMD EPYC), summing to 39 s.", "Together these used 73 vCPU-minutes."]}}